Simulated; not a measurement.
{"formula": "V3WMo3", "space_group": "P2_1/m", "property": "plasma frequency and Fermi velocity", "method": {"name": "r²SCAN", "program": "The DFT code and BoltzTraP2 26.3.1", "known_error": "In our tests on 28 metals, its plasma frequencies missed the measured ones by 13% in the median and were mostly too high, most of all in the magnets Fe and FeSn, at 1.7 and 2.6 times the measured."}, "notes": ["BoltzTraP2 interpolated the bands from 5950 irreducible k-points. The sums over the Fermi surface are at 300 K, without spin–orbit coupling. The plasma frequency is Drude's, unscreened. All electrons are taken to have one mean free path λ, which isn't calculated. Correlations that make electrons heavier are left out."], "values": {"plasma_frequency_eV": 5.64, "rms_fermi_velocity_1e5_m_per_s": 5.59, "resistivity_times_mean_free_path_1e-16_ohm_m2": 9.26, "lowest_plasma_frequency_eV": 5.32, "highest_plasma_frequency_eV": 5.84, "resistivity_times_mean_free_path_along_best_axis_1e-16_ohm_m2": 8.82, "resistivity_times_mean_free_path_along_worst_axis_1e-16_ohm_m2": 10.1}, "structure": {"cell": {"a": 6.714, "b": 4.355, "c": 7.526, "beta": 111.92}, "sites": [["V", "2e", 0.0722, 0.25, 0.1079], ["V", "2e", 0.3551, 0.25, 0.5338], ["V", "2e", 0.9269, 0.25, 0.3926], ["W", "2e", 0.7897, 0.25, 0.6775], ["Mo", "2e", 0.2101, 0.25, 0.8177], ["Mo", "2e", 0.4997, 0.25, 0.2543], ["Mo", "2e", 0.6468, 0.25, 0.9643]], "relaxed_in": "r²SCAN", "starting_structure": "a calculated one from the Alexandria database"}, "ground_state": {"method": "r²SCAN", "program": "dft", "energy_above_hull_meV_per_atom": 19, "magnetic_order": "none"}, "notes_on_the_results": {"notes": ["The plasma frequency is 5.84 eV along b, 5.76 along c and 5.32 normal to the bc plane, with a root mean square of 5.64. On their own k-mesh, these sums have 0.57 states per eV and atom at the Fermi level.", "The resistivity times λ is 8.82 × 10⁻¹⁶ Ω m² along b, 8.98 at 5° from c and 10.1 at 5° from the normal to the bc plane, with a harmonic mean of 9.26."]}, "run_times": {"this_property": ["r²SCAN single point with band energies, 17 runs (14 atoms, 240 k-points): from 16 s (bands at 110 k-points) to 64 s (bands at 850 k-points) on 16 vCPUs (AMD EPYC), summing to 10 min.", "BoltzTraP2, band interpolation and Boltzmann transport, 4 runs (14 atoms): from 6 s (9 bands, 110 irreducible k-points) to 29 s (11 bands, 2,136 irreducible k-points) on 4 vCPUs (AMD EPYC), summing to 53 s.", "BoltzTraP2, band interpolation and Boltzmann transport (14 atoms, 11 bands, 5,950 irreducible k-points): 93 s on 32 vCPUs (AMD EPYC).", "Together these used 3.6 vCPU-hours."]}}